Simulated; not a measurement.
{"formula": "Mg2V2O7", "space_group": "P2_1/c", "property": "point defect", "of": {"defect": "Mg on V's site", "site": ["V", "4e", 0.3595, 0.7419, 0.0308]}, "method": {"name": "HSE06 supercell at one k-point, with the atoms held where r²SCAN left them after a search in PBEsol, and corrected for its size", "program": "VASP 6.6.1, with our DFT code for the band gap and the permittivities, and pydefect 0.10.1 for the correction"}, "notes": ["This Mg has no valence electron left to give once the defect's charge is −3, so at −1 and +1 the further holes are on the host's atoms. Only the nearest neighbours are listed, so longer bonds may be left out.", "The remaining notes are on the crystal's structure and ground state.", "In our tests on thirteen oxides of pentavalent V, the gap in r²SCAN was from 13% narrower than the measured one to 30% wider, and more often wider."], "caution": "Some of these results are doubtful; see the notes after them.", "structure": {"cell": {"a": 6.602, "b": 8.388, "c": 9.457, "beta": 100.71}, "sites": [["Mg", "4e", 0.1469, 0.1215, 0.4637], ["Mg", "4e", 0.3077, 0.1105, 0.1811], ["V", "4e", 0.1931, 0.02, 0.8143], ["V", "4e", 0.3595, 0.7419, 0.0308], ["O", "4e", 0.0288, 0.0781, 0.2472], ["O", "4e", 0.149, 0.6216, 0.9956], ["O", "4e", 0.1718, 0.1309, 0.9598], ["O", "4e", 0.2519, 0.1406, 0.6845], ["O", "4e", 0.3226, 0.6278, 0.652], ["O", "4e", 0.3917, 0.6297, 0.3767], ["O", "4e", 0.4295, 0.1307, 0.399]], "relaxed_in": "r²SCAN", "starting_structure": "a measured one from the Crystallography Open Database"}, "values": {"host_band_gap_eV": 4.78, "stable_charges": [2, 1, 0, -1, -2, -3], "further_charges_may_be_stable": true, "transition_levels": [{"charges": "+2/+1", "above_valence_band_eV": 1.56, "below_conduction_band_eV": 3.23}, {"charges": "+1/0", "above_valence_band_eV": 3.1, "below_conduction_band_eV": 1.68}, {"charges": "0/-1", "above_valence_band_eV": 3.22, "below_conduction_band_eV": 1.56}, {"charges": "-1/-2", "above_valence_band_eV": 3.3, "below_conduction_band_eV": 1.48}, {"charges": "-2/-3", "above_valence_band_eV": 3.61, "below_conduction_band_eV": 1.18}]}, "ground_state": {"method": "r²SCAN", "program": "our DFT code", "energy_above_hull_meV_per_atom": 0, "magnetic_order": "none"}, "notes_on_the_results": {"notes": ["Charges from +3 to −3 were calculated, in a supercell of 88 atoms whose images lie 10.5 Å apart. There, at one mean-value k-point, away from Γ, VASP relaxed 28 defect structures with PBEsol, and then, with r²SCAN, the best at each charge that the defect held. A relaxation stops, often at its first step in the second functional, once it is predicted to gain under 4 meV more in the first or 8 meV in the second, and that gain is counted. One that runs out of steps may have up to 50 meV left. The size correction (after Kumagai and Oba) uses a static permittivity of 7.2 to 9.2 by axis. Of two sites it is on the one that is lowest at a charge of −3, by 0.01 eV in PBEsol. Its other charges were started only there, and on another site its levels may differ.", "VASP then ran HSE06 on seven of the defect's structures and on the perfect cell, with the atoms held. Those are the states that were stable in r²SCAN or might become so, and the hybrid hasn't tested any other charge. The valence-band top is the perfect cell's highest level, moved by r²SCAN's step from its k-point to the true top, and the gap of 4.8 eV is HSE06's by our DFT code.", "As the Fermi level rises through the gap, the defect's charge seems to go from +2 to +1, then 0, then −1, then −2, then −3. (+2/+1) lies 1.56 eV above the valence-band top and 3.23 eV below the conduction-band bottom. (+1/0) lies 3.10 eV above the valence-band top and 1.68 eV below the conduction-band bottom. (0/−1) lies 3.22 eV above the valence-band top and 1.56 eV below the conduction-band bottom. (−1/−2) lies 3.30 eV above the valence-band top and 1.48 eV below the conduction-band bottom. (−2/−3) lies 3.61 eV above the valence-band top and 1.18 eV below the conduction-band bottom.", "Counting from the valence-band top, the study from r²SCAN's energies, in the same gap, has (+2/+1) at 1.45 eV; (+1/0) at 2.76 eV; (0/−2) at 3.19 eV; (−2/−3) at 3.53 eV.", "At a charge of −3, it has 4 O at 1.87 to 2.08 Å, where V had 4 O at 1.64 to 1.86 Å, and one O atom has moved 1.1 Å off its site. At a charge of −2, with one unpaired electron and 82% of the atoms' spin on one O, it has 4 O at 1.84 to 2.00 Å, where V had 4 O at 1.64 to 1.86 Å, and one O atom has moved 1.0 Å off its site. At a charge of −1, it has 4 O at 1.86 to 2.13 Å, where V had 4 O at 1.64 to 1.86 Å, and lies 1.0 Å off the site, and one O atom has moved 1.8 Å off its site, and two O have formed a bond of 1.52 Å. At a charge of 0, with one unpaired electron and 87% of the atoms' spin on two O, it has 5 O at 1.96 to 2.21 Å, where V had 4 O at 1.64 to 1.86 Å (of which 1 O is now 2.45 Å away), and lies 1.5 Å off the site, and one O atom has moved 1.8 Å off its site, and two O have formed a bond of 1.44 Å. At a charge of +1, it has 6 O at 2.01 to 2.22 Å, where V had 4 O at 1.64 to 1.86 Å (of which 1 O is now 2.46 Å away), and lies 1.7 Å off the site, and one O atom has moved 1.7 Å off its site, and two O have formed a bond of 1.48 Å.", "At a charge of −3, HSE06 leaves a force of 1.1 eV/Å, net of any in the perfect cell, on an atom, so that state might gain up to some tenths of an eV by relaxing.", "The study in r²SCAN has these doubts, which the hybrid hasn't tested. A separate search, for the crystal's doping limits, found this defect lower, with a formation energy at the valence-band top of 14.29 eV at a charge of −3, though perhaps on another site. So a stable charge or a level may be missing or wrong here.", "The charges 0 and −1 are stable by 0.06 eV at most, which is within this method's error, so they may not all be stable. In such a compound of V, HSE06's gap may be too wide as well as too narrow, and the levels' depths err with it."], "on_the_method": {"known_error": "This sort of defect wasn't checked systematically, but donors' levels deeper than 0.1 eV were 0.3 eV from measured ones on average, and anion vacancies' 0.5 eV."}}, "run_times": {"this_property": ["Our DFT code, r²SCAN single point (44 atoms, 24 k-points): 8 s on 16 vCPUs (AMD EPYC).", "Our DFT code, HSE06 single point with band energies (44 atoms, 12 k-points, bands at 3 k-points): 3.8 min on 16 vCPUs (AMD EPYC).", "Our DFT code, r²SCAN single point with band energies (44 atoms, 36 k-points, bands at 4 k-points): 12 s on 16 vCPUs (AMD EPYC).", "Our DFT code, r²SCAN DFPT Γ-point phonons, permittivity and Born charges with their ground state (44 atoms, 24 k-points, further k-points of its own for the field's response): 3.5 min on 16 vCPUs (AMD EPYC).", "pydefect, finite-size charge corrections, 37 runs: 2 to 3 s each on 4 vCPUs, summing to 81 s.", "Its runs, timed or not, include those on the perfect crystal, and the semilocal search for the defect's structures."]}}